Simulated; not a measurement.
{"formula": "Ag2ZnGeSe4", "space_group": "I-4", "property": "lattice thermal conductivity", "of": {"temperature_K": 300}, "method": {"name": "the phonons' Boltzmann equation with three-phonon, four-phonon and isotope scattering, and wave-like tunnelling between branches, on forces from r²SCAN", "program": "The DFT code, phono3py 4.13 and FourPhonon 1.3, with our own scripts for the force constants", "known_error": "In our test of r²SCAN near 300 K on 7 crystals with such strongly damped phonons, it was typically a factor of 1.4 from the measured value, and mostly too low."}, "notes": ["The crystal is taken as perfectly ordered, and any mixing of its elements on one kind of site, as in a solid solution, would usually lower the conductivity, and greatly if their masses differ widely.", "The conductivity is a mean over directions, for the perfect lattice as it is at 0 K, whether or not that survives to this temperature.", "The force constants were fitted to the forces in 178 randomly displaced supercells, with Born charges found by perturbation theory with r²SCAN.", "The strongest bonds set the cubic forces' share, which says little of a loosely held atom.", "The carriers' medians are weighted by the heat that each mode carries, and that of the free path needn't be the product of the other two. These medians follow whichever modes still carry the heat, so more scattering can raise them.", "Branches are counted from the lowest at each wavevector.", "The phonons' mesh has 1,210 wavevectors, and a listed mode's share of the heat is that of all its equivalent wavevectors together. The modes nearest Γ also stand for the longer waves that the mesh misses, so their shares, and those of the lowest frequencies, depend on the mesh. The four-phonon rates are sampled at random, so the lifetime and share of a mode that is scattered mostly that way can be far off.", "Tunnelling between branches is in the conductivity, and is left out of the shares of the heat and of the medians.", "The grains' walls are taken to scatter every phonon. The values by axis within one grain have the bulk crystal's tunnelling.", "An element's sites are numbered in the order in which the structure lists them.", "Wavevectors q are in the reciprocal axes of the conventional cell.", "The remaining notes are on the crystal's structure and ground state.", "r²SCAN puts Cu's and Ag's filled d levels too high, so such a compound's gap is typically 0.6 to 1.1 eV too narrow, and can close."], "caution": "Some of these results are doubtful; see the notes after them.", "values": {"conductivity_W_per_m_K": 0.56, "conductivity_by_axis_W_per_m_K": {"a": 0.6, "b": 0.6, "c": 0.49}, "isotopically_pure_conductivity_W_per_m_K": 0.57, "conductivity_in_100_nm_grains_W_per_m_K": 0.51, "conductivity_by_axis_within_one_100_nm_grain_W_per_m_K": {"a": 0.54, "b": 0.54, "c": 0.46}, "frequency_below_which_heat_is_carried_in_100_nm_grains_cm-1": {"50%": 35, "90%": 97}, "percent_of_heat_by_the_lowest_three_branches_in_100_nm_grains": 44, "lattice_thermal_diffusivity_mm2_per_s": 0.35, "isochoric_heat_capacity_MJ_per_m3_K": 1.6, "heat_carriers": {"median_free_path_nm": 4.8, "median_speed_km_per_s": 1.3, "median_lifetime_ps": 3.9, "percent_of_heat_capacity_that_carries_half_the_heat": 1.5}, "frequency_below_which_heat_is_carried_cm-1": {"50%": 32, "90%": 95}, "percent_of_heat_by_frequency_cm-1": {"0 to 20": 25, "20 to 40": 39, "40 to 60": 14, "60 to 80": 5, "80 to 100": 10, "100 to 120": 3, "over 120": 5}, "percent_of_heat_by_branch": {"1": 17, "2": 18, "3": 12, "4": 7, "5": 19, "6": 4, "7 to 24": 22}, "modes_that_carry_the_most_heat": [{"branch": 2, "at": "q = (1/11, 0, 0)", "equivalent_wavevectors": 4, "frequency_cm-1": 10, "speed_km_per_s": 1.9, "lifetime_ps": 41, "percent_of_heat": 4.1}, {"branch": 5, "at": "q = (1/11, 0, 1/5)", "equivalent_wavevectors": 8, "frequency_cm-1": 30, "speed_km_per_s": 2.9, "lifetime_ps": 8.3, "percent_of_heat": 3.8}, {"branch": 5, "at": "q = (1/11, 1/11, 0)", "equivalent_wavevectors": 4, "frequency_cm-1": 27, "speed_km_per_s": 3.5, "lifetime_ps": 11, "percent_of_heat": 3.4}, {"branch": 3, "at": "q = (1/11, 0, 0)", "equivalent_wavevectors": 4, "frequency_cm-1": 18, "speed_km_per_s": 3.5, "lifetime_ps": 9.9, "percent_of_heat": 3.4}, {"branch": 1, "at": "q = (1/11, 0, 1/5)", "equivalent_wavevectors": 8, "frequency_cm-1": 10, "speed_km_per_s": 1.3, "lifetime_ps": 32, "percent_of_heat": 2.8}, {"branch": 5, "at": "q = (1/11, 1/11, 1/5)", "equivalent_wavevectors": 8, "frequency_cm-1": 37, "speed_km_per_s": 3.0, "lifetime_ps": 5.5, "percent_of_heat": 2.4}, {"branch": 1, "at": "q = (1/11, 1/11, 1/5)", "equivalent_wavevectors": 8, "frequency_cm-1": 13, "speed_km_per_s": 1.4, "lifetime_ps": 18, "percent_of_heat": 1.7}, {"branch": 2, "at": "q = (1/11, 1/11, 1/5)", "equivalent_wavevectors": 8, "frequency_cm-1": 14, "speed_km_per_s": 1.5, "lifetime_ps": 17, "percent_of_heat": 1.7}], "heat_capacity_weighted_anharmonic_linewidth_percent_of_frequency": 5.9, "cubic_forces_at_classical_thermal_displacements_percent_of_harmonic": 23, "four_phonon_percent_of_heat_carrying_phonons_scattering": 33, "tunnelling_percent_of_conductivity": 23}, "structure": {"cell": {"a": 6.005, "c": 11.012}, "sites": [["Ag", "2a", 0, 0, 0], ["Ag", "2c", 0, 0.5, 0.25], ["Zn", "2b", 0, 0, 0.5], ["Ge", "2d", 0, 0.5, 0.75], ["Se", "8g", 0.2171, 0.2576, 0.6261]], "relaxed_in": "r²SCAN", "starting_structure": "a guess, made by putting other elements into another crystal's structure, and relaxing or resizing it with learned potentials"}, "ground_state": {"method": "r²SCAN", "program": "dft", "energy_above_hull_meV_per_atom": 0, "magnetic_order": "none"}, "notes_on_the_results": {"notes": ["The conductivity would be 58% higher without four-phonon scattering, and 2% lower in the relaxation-time approximation.", "Our own correction for the longest sound waves, which phono3py's mesh samples poorly, gives 8% of the conductivity.", "Tunnelling isn't calculated again for the mean values without four-phonon scattering, with one isotope of each element and in grains, but is held at 0.13 W/(m K).", "By the fitted force constants, the lowest optical mode at Γ is 21 cm⁻¹, moving the atoms mostly perpendicular to c, with 64% of its kinetic energy on Ag (36% on Ag2 and 28% on Ag1) and 31% on Se; and the lowest mode of the waves that double the cell, at the zone-boundary point q = (0, 0, 1), is 25 cm⁻¹, moving the atoms mostly perpendicular to c, with 68% of its kinetic energy on Ag (41% on Ag2 and 27% on Ag1) and 31% on Se. Under 40 cm⁻¹ the fit can be off by tens of cm⁻¹, and can hide a weak instability.", "At 300 K its phonons are strongly damped. Heat then also shifts their frequencies, which is left out, and can change the value by a third or more.", "A separate calculation of its harmonic spectrum, by frozen waves, found no imaginary mode at its own wavevectors."]}, "run_times": {"this_property": ["Drawing of randomly displaced supercells: 2 s on 4 vCPUs (AMD EPYC).", "r²SCAN single point, 92 runs: from 11 s (32 atoms, 12 k-points) to 25 s (40 atoms, 9 k-points) on 16 vCPUs (AMD EPYC), summing to 26 min.", "r²SCAN single point, 90 runs: from 19 s (24 atoms, 9 k-points) to 48 s (40 atoms, 6 k-points) on 4 vCPUs (AMD EPYC), summing to 46 min.", "r²SCAN DFPT permittivity and Born charges with their ground state (8 atoms, 200 k-points, further k-points of its own for the field's response): 61 s on 16 vCPUs (AMD EPYC).", "phono3py and FourPhonon, phonon Boltzmann transport with three-phonon scattering and randomly sampled four-phonon processes, after a fit of force constants to given forces (8 atoms, 1,210 three-phonon q-points): 2.8 min on 16 vCPUs (Intel Xeon).", "Together these used 11 vCPU-hours."]}}